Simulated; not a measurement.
{"formula": "Ni5Pt6Zn", "space_group": "Immm", "property": "relaxed structure and formation energy", "method": {"name": "r²SCAN", "program": "our DFT code", "known_error": "On magnetic metals in our tests, it missed measured formation enthalpies by 0.08 eV per atom and volumes by 2% on average. Its competing phases and elements may have used any of our builds. Put on one zero, their energies agreed within 0.13 meV per atom in nine of ten, but about one magnetic run in fifty ended in another state."}, "notes": ["A learned potential took the relaxation's first steps, and DFT finished it. No distortion of lower symmetry was looked for, except any that an order of spins or orbitals brings, so the crystal may be unstable against one.", "The values with spin–orbit coupling rest on a further run, with no atom moved and the spins started along c. All the others leave it out. In our tests on six compounds, our DFT code and VASP differed by 0.01 eV per atom on average in the coupling's effect on the formation energy.", "The hull is built from a list of measured and predicted phases of these elements, in the same method. Most of those were relaxed by a learned potential and then loosely by DFT, which in a few left the potential's cell as it was.", "In our tests the cohesive energies of 22 transition metals missed by 0.4 eV per atom on average, and a compound carries its elements' errors in proportion.", "The states at the Fermi level are averaged over about 0.1 eV.", "A label such as Ni1 counts that element's sites, in the structure's order.", "The formation energy is relative to ferromagnetic fcc Ni, fcc Pt and hcp Zn.", "r²SCAN can give a metal moments that are too large, or that the real one lacks, and can choose the wrong order."], "values": {"formation_energy_eV_per_atom": -0.207, "energy_above_hull_meV_per_atom": 8, "cohesive_energy_eV_per_atom": 5.11, "band_gap_eV": 0.0, "states_at_fermi_level_per_eV_per_atom": 0.8, "unenhanced_sommerfeld_coefficient_mJ_per_K2_per_mol_of_atoms": 1.89, "density_g_per_cm3": 15.91, "volume_Å3_per_atom": 13.3, "magnetic_order": "ferromagnetic", "kind_of_order_is_decided_in_this_method": true, "net_moment_μB_per_formula_unit": 6.52, "formation_energy_with_spin_orbit_eV_per_atom": -0.195, "band_gap_with_spin_orbit_eV": 0.0, "states_at_fermi_level_with_spin_orbit_per_eV_per_atom": 0.83, "dimensions_of_bonding": 3, "is_polar": false, "nearest_neighbours_Å": {"Ni–Pt": 2.6, "Pt–Zn": 2.65}, "neighbours": {"Ni1": "8 Pt (4 at 2.60 and 4 at 2.62 Å) and 4 Ni at 2.75 Å [cuboctahedron]", "Ni2": "8 Pt (2 at 2.61, 4 at 2.64 and 2 at 2.66 Å), 2 Ni at 2.71 Å and 2 Zn at 2.73 Å [cuboctahedron]", "Ni3": "8 Pt at 2.62 Å and 4 Ni (2 at 2.71 and 2 at 2.75 Å) [cuboctahedron]", "Pt1": "6 Ni (2 at 2.60, 2 at 2.62 and 2 at 2.66 Å), 2 Zn at 2.66 Å and 4 Pt at 2.74 Å [cuboctahedron]", "Pt2": "7 Ni (1 at 2.61, 4 at 2.62 and 2 at 2.64 Å), 1 Zn at 2.65 Å and 4 Pt (2 at 2.71 and 2 at 2.74 Å) [cuboctahedron]", "Zn": "8 Pt (4 at 2.65 and 4 at 2.66 Å) and 4 Ni at 2.73 Å [cuboctahedron]"}, "shortest_distances_of_other_pairs_Å": {"Zn–Zn": 3.86}, "lowest_mixture_of_other_formulas": [{"formula": "NiPt", "space_group": "P4/mmm", "share_of_atoms": 0.833, "formation_energy_eV_per_atom": -0.132, "structure_is_from": "the Materials Project"}, {"formula": "PtZn", "space_group": "P4/mmm", "share_of_atoms": 0.167, "formation_energy_eV_per_atom": -0.632, "structure_is_from": "the Materials Project"}], "energy_above_that_mixture_meV_per_atom": 8}, "structure": {"cell": {"a": 3.862, "b": 7.142, "c": 11.575}, "sites": [["Ni", "2a", 0, 0, 0], ["Ni", "4i", 0, 0, 0.3331], ["Ni", "4j", 0.5, 0, 0.1687], ["Pt", "4h", 0, 0.2563, 0.5], ["Pt", "8l", 0, 0.2473, 0.1676], ["Zn", "2d", 0.5, 0, 0.5]], "relaxed_in": "r²SCAN", "before_relaxation": {"source": "a calculated one from the Alexandria database", "space_group": "Immm", "cell": {"a": 3.881, "b": 7.272, "c": 11.61}, "sites": [["Ni", "2a", 0, 0, 0], ["Ni", "4i", 0, 0, 0.3327], ["Ni", "4j", 0.5, 0, 0.167], ["Pt", "4h", 0, 0.2545, 0.5], ["Pt", "8l", 0, 0.2482, 0.1677], ["Zn", "2d", 0.5, 0, 0.5]]}}, "notes_on_the_results": {"notes": ["Another structure of this formula, one from Alexandria in space group Cmmm, lies 1 meV per atom below the crystal, which counts as a tie, and has nearly the same volume."]}, "run_times": {"relaxation_and_ground_state": ["The learned potential PET-OMat, first guess at the structure, which DFT may not use (12 atoms): 7 s on 4 vCPUs (AMD EPYC).", "Our DFT code, r²SCAN single point, 2 runs (12 atoms): 22 s (72 k-points, spin-polarised) and 23 s (300 k-points, light settings) on 4 vCPUs (Intel Xeon).", "Our DFT code, r²SCAN single point, 27 runs (spin-polarised): from 10 s (12 atoms, 300 k-points, light settings) to 2.8 min (24 atoms, 180 k-points, light settings) on 16 vCPUs, summing to 18 min.", "Our DFT code, r²SCAN relaxation, 5 runs (spin-polarised): from 26 s (12 atoms, 288 k-points, 5 steps) to 81 s (24 atoms, 135 k-points, 5 steps) on 16 vCPUs, summing to 3.4 min.", "Our DFT code, r²SCAN single point with band energies (12 atoms, 540 k-points, bands at 233 k-points, spin-polarised): 57 s on 16 vCPUs (Intel Xeon).", "Our DFT code, r²SCAN single point with density of states (12 atoms, 135 k-points, 1,080-point k-mesh for the density of states, spin-polarised): 26 s on 16 vCPUs (Intel Xeon).", "Our DFT code, r²SCAN+SOC single point with density of states (12 atoms, 135 k-points, 1,080-point k-mesh for the density of states): 89 s on 16 vCPUs (Intel Xeon).", "Together these used 6.6 vCPU-hours."]}}